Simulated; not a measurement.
{"formula": "C4H7KO6", "space_group": "Cc", "property": "band gap under pressure", "method": {"name": "r²SCAN+rVV10, from cells of slightly less and more volume with the shape and atoms relaxed, at 0 K", "program": "dft", "known_error": "In our tests of r²SCAN on nine mostly stiff crystals without moments, the gap's dE/d ln V was on average 1.0 eV from the measured one and its dE/dP 7 meV per GPa, though a soft crystal's error per GPa can be many times that."}, "notes": ["The remaining notes are on the crystal's structure and ground state.", "The gap in r²SCAN+rVV10 is typically 20 to 30% too narrow, by our tests."], "caution": "Some of these results are doubtful; see the notes after them.", "structure": {"cell": {"a": 10.377, "b": 10.303, "c": 7.541, "beta": 121.08}, "sites": [["K", "4a", 0.0027, 0.0634, 0.0018], ["H", "4a", 0.0326, 0.3095, 0.6596], ["H", "4a", 0.157, 0.4378, 0.6864], ["H", "4a", 0.1744, 0.3237, 0.2513], ["H", "4a", 0.2821, 0.0542, 0.7719], ["H", "4a", 0.3632, 0.2801, 0.7964], ["H", "4a", 0.3126, 0.104, 0.0829], ["H", "4a", 0.4237, 0.121, 0.325], ["C", "4a", 0.1488, 0.3436, 0.7464], ["C", "4a", 0.1865, 0.2313, 0.4896], ["C", "4a", 0.2026, 0.3565, 0.9753], ["C", "4a", 0.247, 0.2445, 0.7201], ["O", "4a", 0.1038, 0.142, 0.3868], ["O", "4a", 0.1055, 0.3313, 0.0279], ["O", "4a", 0.2263, 0.3273, 0.4145], ["O", "4a", 0.2367, 0.127, 0.8086], ["O", "4a", 0.3285, 0.082, 0.2189], ["O", "4a", 0.3352, 0.388, 0.0974]], "relaxed_in": "r²SCAN+rVV10", "starting_structure": "a measured one from the Crystallography Open Database"}, "values": {"gap_slope_with_pressure_meV_per_GPa": 10.2, "gap_slope_with_log_volume_eV": -0.26, "least_direct_gap_slope_with_log_volume_eV": -0.33, "hydrostatic_bulk_modulus_GPa": 25.8}, "ground_state": {"method": "r²SCAN+rVV10", "program": "dft", "energy_above_hull_meV_per_atom": 103, "band_gap_eV": 5.04, "magnetic_order": "none"}, "notes_on_the_results": {"notes": ["With 2% less and more volume (steps of 0.02 in ln V), and the shape and atoms relaxed, the pressure changes by +0.55 and −0.48 GPa, which is a bulk modulus of 25.8 GPa. Each 1% of volume changes a by 0.49%, b by 0.41% and c by 0.12%, and the angles too.", "The r²SCAN+rVV10 gap changes by +5 meV when squeezed and by −5 meV when stretched, so dE/d ln V is −0.26 eV and dE/dP is 10.2 meV per GPa.", "The least direct gap changes by +6 meV when squeezed and by −7 meV when stretched, so its dE/d ln V is −0.33 eV and its dE/dP is 12.8 meV per GPa.", "A slope of under 1 eV in the volume is within the method's error, so even its sign is unsure."]}, "run_times": {"this_property": ["r²SCAN+rVV10 relaxation in a fixed cell, 9 runs (36 atoms, 100 k-points): from 24 s (6 steps) to 61 s (11 steps) on 16 vCPUs (AMD EPYC), summing to 5.7 min.", "r²SCAN+rVV10 single point with band energies, 3 runs (36 atoms, bands at 48 k-points): from 13 s (32 k-points) to 17 s (3×3×3 k-mesh) on 16 vCPUs (AMD EPYC), summing to 44 s.", "Together these used 1.7 vCPU-hours."]}}